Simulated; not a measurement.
{"formula": "CoV3(PO4)6", "space_group": "P1", "property": "refractive index and optical absorption", "method": {"name": "r²SCAN+U by independent particles, moved to HSE06's gap, without excitons, local fields, phonons or spin–orbit coupling", "program": "dft", "known_error": "We have no test on magnets, and in our tests on 54 other crystals with direct gaps over 1.2 eV, it missed the refractive index measured below the gap by 3% on average."}, "notes": ["In a magnet one shift for all transitions is crude, and those within an ion's own shell, which colour many such crystals, are missing.", "The onsets share the error of HSE06's gap. In our tests on 44 magnetic insulators of 3d metals, HSE06 missed the measured gap, mostly an edge of absorption, by 0.7 eV on average, and was usually too wide.", "Coordinates of k are in the reciprocal axes of the conventional cell.", "The remaining notes are on the crystal's structure and ground state.", "In our tests on oxides, the gap in r²SCAN with a U missed measured ones by 0.5 eV on average, and was about as often too wide as too narrow.", "r²SCAN+U can choose the wrong magnetic order, or give one to a crystal that really has none.", "With a U, an order of the d orbitals can distort a crystal far more than it really does."], "caution": "The crystal's structure or ground state is in some doubt; see the notes after the results.", "structure": {"cell": {"a": 8.278, "b": 8.296, "c": 8.602, "alpha": 90.29, "beta": 118.54, "gamma": 119.84}, "sites": [["Co", "1a", 0, 0, 0], ["V", "1a", 0.4327, 0.7184, 0.1492], ["V", "1a", 0.4426, 0.2241, 0.6615], ["V", "1a", 0.9951, 0.4992, 0.4933], ["P", "1a", 0.2097, 0.827, 0.3224], ["P", "1a", 0.2241, 0.8933, 0.8285], ["P", "1a", 0.4943, 0.6087, 0.8259], ["P", "1a", 0.499, 0.3895, 0.323], ["P", "1a", 0.9363, 0.1126, 0.322], ["P", "1a", 0.9376, 0.3344, 0.8248], ["O", "1a", 0.0292, 0.831, 0.1606], ["O", "1a", 0.0497, 0.8794, 0.8534], ["O", "1a", 0.0969, 0.6293, 0.3565], ["O", "1a", 0.1092, 0.7381, 0.6478], ["O", "1a", 0.1216, 0.5282, 0.9887], ["O", "1a", 0.1448, 0.1576, 0.5031], ["O", "1a", 0.2673, 0.5339, 0.6476], ["O", "1a", 0.3291, 0.2031, 0.1633], ["O", "1a", 0.3506, 0.995, 0.5032], ["O", "1a", 0.3589, 0.0931, 0.8062], ["O", "1a", 0.3783, 0.8299, 0.2862], ["O", "1a", 0.3981, 0.8766, 0.9935], ["O", "1a", 0.4591, 0.5548, 0.2874], ["O", "1a", 0.472, 0.6033, 0.9941], ["O", "1a", 0.5162, 0.3654, 0.5058], ["O", "1a", 0.5362, 0.4494, 0.8069], ["O", "1a", 0.671, 0.8043, 0.8425], ["O", "1a", 0.7176, 0.2739, 0.8073], ["O", "1a", 0.7286, 0.4719, 0.3519], ["O", "1a", 0.736, 0.9111, 0.2895], ["O", "1a", 0.8859, 0.2634, 0.3477], ["O", "1a", 0.9045, 0.3747, 0.6417], ["O", "1a", 0.9592, 0.1223, 0.1583], ["O", "1a", 0.9756, 0.1761, 0.8466]], "relaxed_in": "r²SCAN+U (U = 2.3 eV on Co and 1 eV on V)", "starting_structure": "a calculated one from the Materials Project"}, "values": {"refractive_index_at_long_wavelengths": 2.19, "electronic_permittivity": 4.8, "refractive_index_at_589_nm": 2.5, "refractive_index_at_589_nm_by_polarisation": {"at 44° from c": 2.46, "at 39° from b": 2.5, "at 17° from a": 2.54}, "birefringence_at_long_wavelengths": 0.065, "birefringence_at_589_nm": 0.078, "abbe_number": null, "onset_of_direct_absorption_at_1_per_μm_eV": 2.55, "onset_above_band_gap_eV": 0.02, "onset_of_direct_absorption_at_10_per_μm_eV": 2.69, "direct_absorption_at_589_nm_per_μm": 0, "efficiency_of_an_ideal_solar_cell_0.5_μm_thick_by_direct_absorption_percent": 11.3}, "ground_state": {"method": "r²SCAN+U", "program": "dft", "energy_above_hull_meV_per_atom": 38, "magnetic_order": "ferromagnetic", "kind_of_order_is_decided_in_this_method": false}, "notes_on_the_results": {"notes": ["Every transition is moved up by 0.97 eV, which makes the least direct gap 2.55 eV, as in HSE06. That is also its band gap, to within 0.02 eV.", "The transition across r²SCAN+U's least direct gap, at a point near k = (0.11, −0.33, 0.23), is weak: its Kane energy 2|p|²/m is 0.06 eV, as a mean over polarisations. No transition at that point up to 3.0 eV higher has a mean Kane energy of 1 eV.", "The polarisations' onsets lie close together: their spread, from where one reaches 1 per μm to where all do, is 0.04 eV.", "Up to 10 eV, the mean ε₂, smoothed by 0.1 eV, has peaks of 8.6 at 3.4 eV, 1.9 at 7.3 eV and 1.0 at 9.1 eV.", "The mean index rises by 0.5681 from 656 to 486 nm, for an Abbe number of 2.6, which doesn't count, since the crystal absorbs at or near those wavelengths.", "Sunlight (AM1.5G) offers 5.8 mA/cm² above the band gap of 2.53 eV, of which a film 500 nm thick on a mirror, with no reflection at its front, absorbs 5.5. With only the radiative loss of a perfect absorber with that gap, a film's efficiency would be 11.3%.", "The remaining notes are on the crystal's structure and ground state.", "The crystal's relaxation began in space group R3 with 34 atoms in the primitive cell, and didn't keep that symmetry.", "The magnetic order is undecided, since the lowest states are too close to rank with confidence. The spins lie 8.3 Å or more apart and hardly couple, so they would be paramagnetic at all but the lowest temperatures."]}, "run_times": {"this_property": ["HSE06 single point with band energies (34 atoms, 3×3×3 k-mesh, bands at 10 k-points, spin-polarised): 3.0 min on 32 vCPUs (AMD EPYC).", "r²SCAN+U single point with independent-particle optics (34 atoms, 5×5×5 k-mesh, 232 bands, k·p interpolation between the k-points, spin-polarised): 4.0 min on 16 vCPUs (AMD EPYC).", "r²SCAN+U single point with independent-particle optics (34 atoms, 5×5×5 k-mesh, 1 k-point for the optics, 67 empty bands, spin-polarised): 5.0 min on 16 vCPUs (AMD EPYC).", "Together these used 4.0 vCPU-hours."]}}